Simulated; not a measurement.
{"formula": "AgPS3", "space_group": "C2/m", "property": "vacancy", "of": {"defect": "S vacancy", "site": ["S", "4i", 0.3227, 0, 0.9469], "charge": 0}, "method": {"name": "r²SCAN supercell, relaxed in a fixed cell", "program": "dft", "known_error": "In 25 pure metals the vacancy's energy was 0.3 eV from the measured one on average and up to 1.1 eV off, and five vacancies other than O's in compounds with a gap were 0.2 to 1.1 eV too low; no alloy or metallic compound was checked, and of magnetic compounds only two oxides, whose O vacancies were 0.3 and 0.9 eV too high."}, "notes": ["It is in a supercell of 60 atoms that repeats every 11.2 Å.", "In the compound the chemical potential of S is at most its element's, and wherever it is lower, the vacancy costs less by as much.", "Only the neutral defect was calculated, though in a crystal with a gap a charged one may cost less.", "An element's sites are numbered in the order in which the structure lists them.", "The remaining notes are on the crystal's structure and ground state.", "r²SCAN puts Cu's and Ag's filled d levels too high, so such a compound's gap is typically 0.6 to 1.1 eV too narrow, and can close."], "caution": "The crystal's structure or ground state is in some doubt; see the notes after the results.", "values": {"formation_energy_with_its_atom_put_in_its_element_eV": 0.88, "the_same_with_no_atom_moved_eV": 1.39, "element_as": "orthorhombic S₈ (space group Fddd)", "change_of_net_moment_muB": 0.0}, "structure": {"cell": {"a": 11.604, "b": 7.022, "c": 7.064, "beta": 129.31}, "sites": [["Ag", "4g", 0, 0.23, 0], ["P", "4i", 0.1523, 0, 0.5886], ["S", "4h", 0, 0.2215, 0.5], ["S", "4i", 0.2, 0, 0.3601], ["S", "4i", 0.3227, 0, 0.9469]], "relaxed_in": "r²SCAN", "starting_structure": "a measured one from the Crystallography Open Database"}, "ground_state": {"method": "r²SCAN", "program": "dft", "energy_above_hull_meV_per_atom": 6, "magnetic_order": "none"}, "notes_on_the_results": {"notes": ["Of the sites that DFT relaxed, the cheapest is S3.", "Relaxing moves the nearest atom, P, by 0.19 Å inwards.", "The crystal's gap in r²SCAN is 1.56 eV, and the vacancy leaves no level deep in it, and no free electrons or holes. Its filled levels lie in the valence band or near it, so any electrons that it frees lie that low, which doesn't rule out a deep donor.", "A learned potential (PET-OMat) gave DFT its first guesses, and found no other low minimum by pushing the atoms around this vacancy. From the undistorted crystal, DFT reached the same energy. Also relaxed: S2, 0.06 eV higher (its largest move is S's 0.59 Å and its shortest new contact is Ag–S at 2.70 Å); S1, 0.25 eV higher (its largest move is S's 0.46 Å and its shortest new contact is P–P at 2.24 Å).", "The remaining notes are on the crystal's structure and ground state.", "Its volume ends 5% larger than in the measured structure from which it began, which is beyond the usual error."]}, "run_times": {"this_property": ["The learned potential PET-OMat, relaxations of a supercell with a vacancy (59 atoms, 3 defect positions): 61 s on 16 vCPUs (AMD EPYC).", "r²SCAN relaxation in a fixed cell, 7 runs (6 k-points): from 25 s (59 atoms, 6 steps) to 47 s (59 atoms, 11 steps) on 16 vCPUs (AMD EPYC), summing to 3.7 min.", "r²SCAN single point, 17 runs (59 atoms): from 14 s (6 k-points) to 32 s (6 k-points, spin-polarised) on 16 vCPUs, summing to 6.9 min.", "r²SCAN single point, 2 runs (10 atoms): 6 s (36 k-points) and 10 s (108 k-points) on 4 vCPUs (AMD EPYC).", "Together these used 3.1 vCPU-hours.", "Its runs, timed or not, include those on the perfect crystal, but not any shared ones behind its element's energy."]}}